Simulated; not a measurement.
{"formula": "CrNb2O6", "space_group": "C2/c", "property": "magnetic ground state among collinear orders", "method": {"name": "r²SCAN+U (U = 1 eV on Cr)", "program": "dft", "known_error": "On oxides and halides with a U in our tests, it told rightly whether a magnet has a net moment or is an antiferromagnet in 158 of 184, missed measured ordered moments by 0.3 μB on average, and gave an order to 10 of 11 that really have none. Its competing phases and elements may have used any of our builds. Put on one zero, their energies agreed within 0.13 meV per atom in nine of ten, but about one magnetic run in fifty ended in another state."}, "notes": ["The moments are spins alone, and a site's is that within a sphere whose radius is about 0.4 of its atom's shortest bond.", "In our tests on oxides, the gap in r²SCAN with a U missed measured ones by 0.5 eV on average, and was about as often too wide as too narrow."], "caution": "Some of these results are doubtful; see the notes after them.", "structure": {"cell": {"a": 17.575, "b": 4.744, "c": 5.741, "beta": 99.62}, "sites": [["Cr", "4e", 0, 0.004, 0.25], ["Nb", "8f", 0.1712, 0.249, 0.6391], ["O", "8f", 0.0776, 0.0493, 0.5381], ["O", "8f", 0.1403, 0.4801, 0.8587], ["O", "8f", 0.2231, 0.0411, 0.3514]], "relaxed_in": "r²SCAN+U (U = 1 eV on Cr)", "starting_structure": "a calculated one from the Open Quantum Materials Database"}, "values": {"magnetic_order": "antiferromagnetic", "kind_of_order_is_decided_in_this_method": true, "net_moment_μB_per_formula_unit": 0.0, "site_moments_μB": {"Cr": [2.94, -2.94]}, "list_of_orders": [{"order": "the ground state's order (spins opposed in all of the Cr–Cr pairs at 2.89 Å, all at 4.73 Å and half at 9.03 Å)", "energy_meV_per_magnetic_atom": -44}, {"order": "spins opposed in all of the Cr–Cr pairs at 2.89 Å, none at 4.73 Å and all at 9.03 Å", "energy_meV_per_magnetic_atom": -43}, {"order": "spins opposed in all of the Cr–Cr pairs at 2.89 Å, none at 4.73 Å and none at 9.03 Å", "energy_meV_per_magnetic_atom": -43}, {"order": "spins opposed in half of the Cr–Cr pairs at 2.89 Å, all at 4.73 Å and none at 9.03 Å", "energy_meV_per_magnetic_atom": -24}, {"order": "parallel spins", "energy_meV_per_magnetic_atom": 0}]}, "ground_state": {"method": "r²SCAN+U", "program": "dft", "energy_above_hull_meV_per_atom": 50}, "notes_on_the_results": {"notes": ["By their coarse meshes of k-points, the list's energies can be several meV off.", "Another structure of this formula, one built by analogy with a form of CrTa₂O₆, in space group P4_2/mnm, lies 46 meV per atom below the crystal.", "Spins are opposed in all of the Cr–Cr pairs at 2.87 Å.", "This is the lowest state found from 11 collinear starts. The list's distances and energies, per Cr, are from rougher runs with fewer k-points, on the structure relaxed from parallel spins. With the two compared states relaxed and with the full k-points, this state lies 49 meV per Cr below parallel spins. The list leaves out further states, from −23 up.", "The electrons with a U may settle in several states, and this is the lowest that a search found in this cell."]}}